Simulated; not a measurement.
{"material": "amorphous Ge₁₄Sb₁₄As₈Te₆₄", "family": "selector and phase-change alloys", "design": {"base": "Te", "second": "Ge", "second_percent": 14, "third": "Sb", "third_percent": 14, "fourth": "As", "fourth_percent": 8}, "nominal_atomic_percent": {"As": 8.0, "Ge": 14.0, "Sb": 14.0, "Te": 64.0}, "method": "One cell of this glass, which learned potentials quenched from the melt and DFT then relaxed. One cell's values scatter about the glass's. The melts were cooled under a load, which was chosen to bring six trial glasses near their measured densities. So fast a quench leaves more disorder than a real glass has, and the composition may really crystallise or unmix. VASP then calculated the cells in r²SCAN+rVV10 at one k-point, without spin. A cell counts as relaxed if no force is over 0.15 eV/Å. A learned potential proposes how the ions follow a strain or a field, and directions in which it slides are pinned. That can leave one cell's modulus a fifth too high. The moduli are Voigt's averages, an upper bound. Neighbours are counted within 0.4 Å of the sum of their covalent radii but not across four-membered rings, and their means are over the atoms. The mean bond length averages each kind of bond's median. The formation energy is from the elements' crystals and molecules, whose runs had their own cutoff and k-meshes, with no correction. The electrons' responses are plain r²SCAN's. The spectrum is of independent electrons on a finer mesh, with the empty bands raised by HSE06's shift. Tauc's line is fitted where α is 100,000 to 400,000 per cm. The index is at 1550 nm, from that spectrum alone. The index leaves out the defects' absorption, below the Tauc gap or under 0.25 eV in r²SCAN. A nearly gapless cell's index can be a fifth from the others'.", "check_against_measurements": {"summary": "Against measurements on chalcogenide films and glasses, this method's mean error, and its root-mean-square error in a change, were: density 3% low and 4% (32 cases, and 1 with no value); Young's modulus 14% low and 20% (32 cases); index 7% high and 11% (18 cases); dielectric constant κ 4% high and 24% (8 cases, and 2 with no value); Tauc gap 22% low and 29% (27 cases). Over amorphous materials of all sorts, they were 1% high and 2% for 50 bond lengths, and 1% high and 13% for 53 coordination numbers. Between like materials the Tauc gap did no better than predicting no change. There were too few cases to judge dielectric constant κ. No formation energy or thermal conductivity was compared.", "properties": {"density": {"bar": "met", "least_change_taken_as_resolved": "10%"}, "Young's modulus": {"bar": "missed, with an error in a change of 20%, against a bar of 13% and 44% for predicting no change", "least_change_taken_as_resolved": "22%"}, "refractive index": {"bar": "missed, with an error in a change of 11%, against a bar of 3.5% and 22% for predicting no change", "least_change_taken_as_resolved": "13%"}, "mean bond length": {"bar": "missed, with an error in a change of 2.7% among films, against a bar of 2% and 22% for predicting no change", "least_change_taken_as_resolved": "4%"}, "mean coordination number": {"bar": "missed, with an error in a change of 13% (15% among films), against a bar of 10% and 69% for predicting no change", "least_change_taken_as_resolved": "17%"}}, "failed": {"Tauc gap, between like materials": "an error in a change of 29%, against a bar of 9% and 24% for predicting no change"}}, "atoms_in_the_cell": {"As": 8, "Ge": 14, "Sb": 14, "Te": 64}, "density_g_per_cm3": 5.618, "youngs_modulus_gpa": 20.923, "mean_coordination": 2.68, "mean_bond_length_angstrom": 2.794, "formation_energy_ev_per_atom": 0.056, "bulk_modulus_gpa": 18.693, "shear_modulus_gpa": 7.965, "failures": [], "structure_from_the_learned_potential": {"cubic_cell_side_angstrom": 14.915, "positions_angstrom": {"As": [[3.067, 10.221, 5.339], [5.486, 13.209, 1.549], [4.92, 9.523, 0.277], [2.126, 11.069, 7.454], [4.878, 11.965, 5.148], [5.925, 11.187, 3.032], [14.603, 3.53, 5.165], [5.482, 6.841, 12.645]], "Ge": [[6.376, 13.158, 8.386], [2.013, 5.517, 1.982], [1.496, 7.682, 13.857], [11.125, 4.801, 0.096], [12.014, 10.538, 8.828], [1.544, 12.887, 13.88], [14.05, 11.738, 5.808], [12.443, 8.926, 0.747], [0.947, 10.095, 1.914], [4.851, 1.597, 3.484], [12.648, 10.906, 3.93], [9.47, 10.976, 1.653], [8.582, 2.703, 3.309], [9.685, 5.833, 6.492]], "Sb": [[0.629, 3.073, 14.392], [13.766, 4.364, 7.579], [3.082, 0.034, 10.297], [13.867, 0.764, 11.07], [8.672, 8.458, 13.985], [9.445, 6.485, 9.823], [12.324, 4.064, 3.772], [8.565, 1.831, 12.521], [12.604, 7.002, 12.254], [4.586, 2.833, 12.402], [3.31, 5.3, 5.891], [5.515, 1.777, 7.197], [1.764, 5.4, 10.676], [9.32, 13.594, 10.862]], "Te": [[6.162, 12.158, 10.808], [5.701, 3.39, 1.76], [3.457, 14.666, 2.347], [7.977, 11.383, 14.456], [9.656, 0.834, 1.461], [4.485, 8.212, 6.522], [8.223, 12.494, 3.367], [9.401, 5.008, 1.967], [10.304, 12.753, 5.754], [1.018, 6.129, 7.959], [9.867, 8.433, 2.011], [13.248, 11.267, 11.154], [7.196, 0.941, 14.809], [12.908, 3.377, 11.906], [10.75, 10.028, 5.486], [11.179, 2.25, 14.065], [8.037, 0.229, 8.332], [1.064, 6.296, 4.399], [3.152, 2.313, 5.379], [7.036, 4.195, 11.896], [1.915, 0.847, 13.129], [3.06, 4.876, 13.674], [0.592, 12.641, 2.246], [12.337, 1.042, 2.965], [11.981, 6.512, 5.487], [0.289, 1.884, 8.362], [10.033, 4.042, 8.33], [1.394, 2.878, 2.199], [14.829, 9.637, 7.118], [11.474, 9.509, 12.975], [1.32, 12.895, 4.948], [10.605, 2.296, 5.179], [4.172, 12.187, 14.395], [4.517, 5.555, 3.164], [12.587, 13.147, 7.506], [9.468, 11.074, 9.577], [11.898, 11.992, 1.601], [10.513, 13.129, 13.597], [3.657, 2.855, 9.706], [14.109, 0.643, 0.643], [6.858, 0.688, 4.899], [0.216, 10.081, 14.363], [6.276, 4.638, 7.216], [12.071, 7.489, 9.458], [3.738, 8.909, 12.888], [6.768, 11.155, 6.795], [7.68, 5.174, 4.89], [3.967, 13.962, 7.715], [13.976, 1.054, 5.96], [9.902, 5.845, 12.955], [0.177, 12.928, 9.73], [7.204, 8.504, 11.414], [13.273, 13.822, 13.381], [8.53, 7.903, 7.578], [13.358, 6.078, 0.486], [11.302, 0.448, 9.829], [2.298, 11.999, 11.32], [6.427, 7.101, 0.409], [4.337, 6.356, 9.99], [0.546, 7.923, 11.349], [5.52, 14.682, 11.748], [14.03, 8.765, 3.27], [3.431, 9.199, 8.929], [3.23, 8.833, 2.222]]}}, "structure_relaxed_by_dft": {"cubic_cell_side_angstrom": 15.03, "positions_angstrom": {"As": [[2.965, 10.408, 5.298], [5.602, 13.182, 1.536], [5.205, 9.549, 0.192], [2.16, 11.137, 7.521], [4.847, 12.071, 5.107], [5.871, 11.149, 3.046], [14.625, 3.463, 5.207], [5.383, 6.916, 12.645]], "Ge": [[6.376, 13.173, 8.338], [1.812, 5.502, 2.067], [1.429, 7.764, 14.073], [11.105, 4.835, 14.981], [12.156, 10.736, 9.127], [1.611, 12.971, 14.09], [14.198, 11.81, 5.758], [12.605, 8.886, 0.771], [1.036, 10.274, 1.914], [4.964, 1.626, 3.561], [12.837, 10.867, 3.889], [9.65, 11.03, 1.7], [8.662, 2.722, 3.294], [9.714, 6.051, 6.564]], "Sb": [[0.697, 3.134, 14.393], [13.846, 4.25, 7.674], [3.011, 15.019, 10.33], [13.914, 0.743, 11.203], [8.723, 8.455, 14.081], [9.615, 7.092, 9.883], [12.385, 4.127, 3.792], [8.549, 1.741, 12.826], [12.771, 7.088, 12.219], [4.639, 2.773, 12.557], [3.316, 5.235, 6.007], [5.607, 1.747, 7.307], [1.723, 5.406, 10.867], [9.4, 13.715, 10.926]], "Te": [[6.138, 12.243, 10.768], [5.711, 3.572, 1.916], [3.656, 14.819, 2.27], [8.133, 11.365, 14.631], [9.884, 0.892, 1.513], [4.36, 8.197, 6.328], [8.318, 12.563, 3.427], [9.511, 5.039, 1.949], [10.244, 12.658, 5.668], [0.917, 6.092, 8.148], [10.019, 8.449, 2.002], [13.443, 11.312, 11.415], [7.152, 1.05, 0.104], [13.057, 3.414, 12.02], [10.959, 9.986, 5.504], [11.275, 2.275, 14.165], [8.176, 0.006, 8.247], [0.705, 5.81, 4.528], [3.223, 2.218, 5.467], [7.108, 4.071, 12.011], [1.786, 0.799, 13.148], [3.194, 4.857, 13.787], [0.587, 12.82, 2.265], [12.459, 1.102, 2.962], [12.056, 6.548, 5.576], [0.295, 1.821, 8.46], [9.921, 4.528, 8.657], [1.511, 2.837, 2.074], [15.013, 9.722, 7.082], [11.63, 9.553, 13.088], [1.37, 13.045, 4.934], [10.651, 2.425, 5.229], [4.266, 12.371, 14.428], [4.341, 5.676, 3.223], [12.807, 13.229, 7.565], [9.584, 11.111, 9.772], [12.081, 12.08, 1.653], [10.588, 13.479, 13.661], [3.64, 2.834, 9.86], [14.254, 0.726, 0.685], [6.986, 0.716, 4.981], [0.227, 10.215, 14.491], [6.208, 4.772, 7.166], [12.349, 7.931, 9.369], [3.701, 8.979, 13.092], [6.593, 11.094, 6.795], [7.782, 5.304, 4.941], [4.005, 14.167, 7.691], [13.992, 0.685, 6.286], [10.018, 5.856, 12.842], [0.174, 13.013, 9.797], [7.099, 8.674, 11.593], [13.372, 13.923, 13.586], [8.609, 8.231, 7.506], [13.383, 6.108, 0.291], [11.358, 0.448, 9.871], [2.28, 12.144, 11.522], [6.493, 7.19, 0.438], [4.334, 6.33, 10.145], [0.625, 8.022, 11.503], [5.546, 14.765, 11.663], [14.37, 8.791, 3.285], [3.402, 9.084, 8.779], [3.502, 9.352, 2.315]]}}, "run_times": ["melt and quench on a learned NEP in LAMMPS, and an anneal on PET-MAD-S 1.6, 6 runs (100 atoms): 1,112 to 1,157 s each on 4 vCPUs (AMD EPYC).", "r²SCAN+rVV10 relaxation in VASP, 6 runs (100 atoms): 993 to 1,723 s each on 16 vCPUs (AMD EPYC).", "r²SCAN response to a field in VASP, with no result, 3 runs: 124 to 11,219 s each on 16 vCPUs (AMD EPYC).", "r²SCAN+rVV10 elastic constants in VASP, 6 runs (100 atoms): 860 to 1,902 s each on 16 vCPUs (AMD EPYC, Intel Xeon).", "HSE06 levels in VASP, 4 runs (100 atoms): 244 to 278 s each on 16 vCPUs (AMD EPYC, Intel Xeon).", "r²SCAN optical spectrum in VASP, 4 runs (100 atoms): 575 to 871 s each on 16 vCPUs (AMD EPYC).", "r²SCAN response to a field in VASP (100 atoms): 4,563 s on 16 vCPUs (AMD EPYC).", "r²SCAN+rVV10 force constants in VASP (100 atoms): 959 s on 16 vCPUs (AMD EPYC)."]}